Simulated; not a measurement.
{"formula": "Pd2ZrIn", "space_group": "Fm-3m", "property": "relaxed structure and formation energy", "method": {"name": "r²SCAN", "program": "dft", "known_error": "On alloys and other crystals with few anions or none in our tests, it missed measured formation enthalpies by 0.05 eV per atom and volumes by 1.5% on average."}, "notes": ["A learned potential took the relaxation's first steps, and DFT finished it. No distortion of lower symmetry was looked for, except any that an order of spins or orbitals brings, so the crystal may be unstable against one.", "The hull is built from a list of measured and predicted phases of these elements, in the same method. Most of those were relaxed by a learned potential and then loosely by DFT, which in a few left the potential's cell as it was.", "In our tests the cohesive energies of 22 transition metals missed by 0.4 eV per atom on average, and a compound carries its elements' errors in proportion.", "The states at the Fermi level are averaged over about 0.1 eV.", "Our list of phases has no other structure of this formula, so none was compared.", "The relaxed crystal is itself among the listed phases, one from the Materials Project."], "structure": {"cell": {"a": 6.581}, "sites": [["Pd", "8c", 0.25, 0.25, 0.25], ["Zr", "4a", 0, 0, 0], ["In", "4b", 0.5, 0.5, 0.5]], "relaxed_in": "r²SCAN", "before_relaxation": {"source": "a calculated one from the Materials Cloud three-dimensional crystals database, as copied in the data set Massive Atomic Diversity", "space_group": "Fm-3m", "cell": {"a": 6.531}, "sites": [["Pd", "8c", 0.25, 0.25, 0.25], ["Zr", "4a", 0, 0, 0], ["In", "4b", 0.5, 0.5, 0.5]]}}, "values": {"formation_energy_eV_per_atom": -0.752, "energy_above_hull_meV_per_atom": 0, "cohesive_energy_eV_per_atom": 4.82, "band_gap_eV": 0.0, "states_at_fermi_level_per_eV_per_atom": 0.65, "unenhanced_sommerfeld_coefficient_mJ_per_K2_per_mol_of_atoms": 1.54, "density_g_per_cm3": 9.76, "volume_Å3_per_atom": 17.81, "magnetic_order": "none", "dimensions_of_bonding": 3, "is_polar": false, "nearest_neighbours_Å": {"Pd–In": 2.85, "Pd–Zr": 2.85}, "neighbours": {"Pd": "4 In at 2.85 Å, 4 Zr at 2.85 Å and 6 Pd at 3.29 Å", "Zr": "8 Pd at 2.85 Å and 6 In at 3.29 Å", "In": "8 Pd at 2.85 Å and 6 Zr at 3.29 Å"}, "lowest_mixture_of_other_formulas": [{"formula": "ZrPdIn", "space_group": "P-62c", "share_of_atoms": 0.469, "formation_energy_eV_per_atom": -0.683, "structure_is_from": "our own calculations"}, {"formula": "ZrPd3", "space_group": "P6_3/mmc", "share_of_atoms": 0.375, "formation_energy_eV_per_atom": -0.847, "structure_is_from": "the Materials Project"}, {"formula": "Pd2In3", "space_group": "P-3m1", "share_of_atoms": 0.156, "formation_energy_eV_per_atom": -0.556, "structure_is_from": "the Materials Project"}], "energy_above_that_mixture_meV_per_atom": -28}, "measured": ["Measured: band gap 0 eV (Heusler, a metal, no gap)."], "notes_on_the_results": {"notes": ["The formation energy is relative to fcc Pd (ferromagnetic in r²SCAN, unlike the real metal; the moments lower it by about 10 meV per atom), ω-Zr (lower in r²SCAN than its usual form) and tetragonal In.", "No lower state came from starting with parallel or opposed spins."]}, "run_times": {"relaxation_and_ground_state": ["r²SCAN single point, 8 runs: from 1 s (4 atoms, 432 k-points, light settings) to 14 s (8 atoms, 216 k-points, spin-polarised, light settings) on 4 vCPUs, summing to 42 s.", "r²SCAN relaxation, 2 runs (4 atoms, 4 steps): 11 s (14×14×14 k-mesh) and 14 s (8×8×8 k-mesh) on 4 vCPUs (AMD EPYC).", "r²SCAN single point with band energies (4 atoms, 9×9×9 k-mesh, bands at 108 k-points): 4 s on 4 vCPUs (AMD EPYC).", "Together these used 4.7 vCPU-minutes."]}}